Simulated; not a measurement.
{"material": "Ag(111) on BAs(110) (zinc blende structure)", "family": "metal films on covalent crystals", "design": {"metal": "Ag(111)", "substrate": "BAs(110)"}, "interface": "Ag(111) on BAs(110) (zinc blende structure)", "metal_structure": "fcc", "model": "A clean film on a clean face, at 0 K. It is strained to a common cell with at least six of its atoms to a layer, and never to a smaller one or a multiple of that, even where the two lattices match, so it usually meets the face at many different sites. The work of adhesion is the work to part them, or twice the metal's surface energy if that is less. The contact angle follows from it by the Young–Dupré equation.", "method": "r²SCAN+rVV10 with PAW at 450 eV, in the DFT code. The learned potential PET-MAD searched for the face's reconstruction and the film's placing, and DFT relaxed the lowest that it found, with the ceramic's lower half held and the film's outer layers rigid. There is no dipole correction. Each material's crystal and surface energy, and an insulator's band edges, were calculated once beforehand, and aren't among this design's timed runs.", "check_against_measurements": {"summary": "This method failed its check. The work of adhesion was compared with published wetting, mostly read at second hand. Nearly all is of liquid drops, whose works were divided by 0.78, the median ratio of the liquids' measured tensions to the calculated surface energies. On 27 pairs, changes were 0.65 J/m² off, where 0.45 was allowed and predicting none gives 0.61, and the values were 0.7 J/m² too high on average, perhaps because the measured faces were oxidised. Changes of metal on one crystal were 0.44 off, against 0.70, and changes of crystal 0.92, against 0.36. The angle was not scored, and the height and the barrier are unchecked. Only six of the listed crystals were compared, and no film of Sb, Bi or a compound.", "properties": {}}, "work_of_adhesion_J_per_m2": 1.41, "work_to_part_J_per_m2": 1.41, "work_to_part_before_sides_relax_J_per_m2": 2.53, "work_to_part_by_PET_MAD_J_per_m2": 1.02, "given_back_as_sides_relax_J_per_m2": {"film": 0.29, "ceramic": 0.82}, "contact_angle_degrees": 82, "metal_surface_energy_J_per_m2": 1.24, "ceramic_surface_energy_mean_of_both_faces_J_per_m2": 1.72, "first_layer_above_highest_ceramic_atom_angstrom": 2.1, "first_layer_to_nearest_ceramic_atom": {"Ag–As": {"least_angstrom": 2.59, "mean_angstrom": 2.81, "film_atoms": 14, "film_atoms_near_the_least": 12, "near_means_within_angstrom": 0.35}, "Ag–B": {"least_angstrom": 2.31, "mean_angstrom": 2.66, "film_atoms": 14, "film_atoms_near_the_least": 8, "near_means_within_angstrom": 0.35}}, "in_the_top_angstrom_of_a_cell_of_the_bare_face": "1 As and 1 B", "area_angstrom2": 96.7, "film_principal_strains": [0.0042, -0.0434], "angle_as_laid_between_film_shortest_in_plane_bond_and_face_shortest_repeat_degrees": 0.0, "k_mesh": [5, 2, 1], "electron_barrier_with_HSE06_edges_eV": 1.54, "ceramic_HSE06_gap_on_its_mesh_eV": 1.84, "barrier_range_over_the_middle_atoms_eV": 0.19, "barrier_definition": "The bulk's HSE06 conduction edge, lined up on the electrostatic potential at the slab's middle atoms, less the slab's r²SCAN+rVV10 Fermi level. The range is the span of those atoms' line-ups. That span is between single sites of a thin, relaxed slab, and isn't the mean's error. In 173 test designs the innermost atoms alone moved the mean by at most about 0.25 eV.", "bulk_HSE06_and_r2SCAN_edges_seconds_on_16_CPUs": 22, "structure_relaxed_by_PET_MAD": {"cell_angstrom": [[0.0, 4.775, 0.0], [-20.257, 0.0, 0.0], [0.0, 0.0, 27.539]], "elements": ["As", "As", "As", "As", "As", "As", "B", "B", "B", "B", "B", "B", "As", "As", "As", "As", "As", "As", "B", "B", "B", "B", "B", "B", "As", "As", "As", "As", "As", "As", "B", "B", "B", "B", "B", "B", "As", "As", "As", "As", "As", "As", "B", "B", "B", "B", "B", "B", "As", "As", "As", "As", "As", "As", "B", "B", "B", "B", "B", "B", "Ag", "Ag", "Ag", "Ag", "Ag", "Ag", "Ag", "Ag", "Ag", "Ag", "Ag", "Ag", "Ag", "Ag", "Ag", "Ag", "Ag", "Ag", "Ag", "Ag", "Ag", "Ag", "Ag", "Ag", "Ag", "Ag", "Ag", "Ag", "Ag", "Ag", "Ag", "Ag", "Ag", "Ag", "Ag", "Ag", "Ag", "Ag", "Ag", "Ag", "Ag", "Ag", "Ag", "Ag", "Ag", "Ag", "Ag", "Ag", "Ag", "Ag", "Ag", "Ag", "Ag", "Ag", "Ag", "Ag"], "positions_angstrom": [[-13.502, 4.579, 5.5], [-10.126, 4.579, 5.5], [-6.75, 4.579, 5.5], [-3.374, 4.579, 5.5], [-20.254, 4.579, 5.5], [-16.878, 4.579, 5.5], [-15.19, 3.619, 6.238], [-11.814, 3.619, 6.238], [-8.438, 3.619, 6.238], [-5.061, 3.619, 6.238], [-1.685, 3.619, 6.238], [-18.566, 3.619, 6.238], [-16.879, 1.242, 7.475], [-13.503, 1.242, 7.475], [-10.127, 1.242, 7.475], [-6.751, 1.242, 7.475], [-3.375, 1.242, 7.475], [-20.255, 1.242, 7.475], [-15.191, 2.405, 7.365], [-11.815, 2.405, 7.365], [-8.439, 2.405, 7.365], [-5.063, 2.405, 7.365], [-1.687, 2.405, 7.365], [-18.567, 2.405, 7.365], [-15.192, 3.581, 9.118], [-11.816, 3.581, 9.118], [-8.44, 3.581, 9.118], [-5.064, 3.581, 9.118], [-1.688, 3.581, 9.118], [-18.569, 3.581, 9.118], [-16.881, 0.0, 9.118], [-13.504, 0.0, 9.118], [-10.128, 0.0, 9.118], [-6.752, 0.0, 9.118], [-3.376, 0.0, 9.118], [0.0, 0.0, 9.118], [-16.881, 1.194, 10.834], [-13.504, 1.21, 10.852], [-10.128, 1.208, 10.85], [-6.752, 1.192, 10.833], [-3.377, 1.184, 10.832], [-20.255, 1.185, 10.833], [-15.198, 2.371, 10.794], [-11.816, 2.386, 10.811], [-8.435, 2.368, 10.791], [-5.061, 2.353, 10.788], [-1.688, 2.347, 10.792], [-18.572, 2.355, 10.788], [-15.194, 3.587, 12.478], [-11.817, 3.612, 12.508], [-8.442, 3.582, 12.475], [-5.068, 3.546, 12.475], [-1.689, 3.54, 12.476], [-18.566, 3.551, 12.476], [-16.899, 4.738, 12.472], [-13.522, 4.766, 12.496], [-10.11, 4.766, 12.496], [-6.737, 4.729, 12.465], [-3.373, 4.703, 12.446], [-20.265, 4.706, 12.448], [-1.728, 3.679, 15.078], [-0.28, 1.325, 14.283], [-4.618, 3.75, 15.068], [-3.172, 1.312, 14.295], [-7.496, 3.931, 15.014], [-6.069, 1.435, 14.197], [-10.388, 4.122, 14.968], [-8.979, 1.582, 14.205], [-13.317, 4.137, 14.957], [-11.855, 1.724, 14.396], [-16.219, 3.97, 15.004], [-14.728, 1.61, 14.231], [-19.097, 3.772, 15.064], [-17.636, 1.462, 14.181], [-1.728, 1.413, 16.961], [-0.274, 3.812, 17.417], [-4.626, 1.426, 16.93], [-3.178, 3.81, 17.416], [-7.514, 1.458, 16.887], [-6.081, 3.825, 17.41], [-10.402, 1.474, 16.976], [-8.966, 3.839, 17.384], [-13.31, 1.474, 16.985], [-11.856, 3.841, 17.359], [-16.202, 1.464, 16.893], [-14.744, 3.84, 17.376], [-19.089, 1.43, 16.927], [-17.629, 3.828, 17.407], [-1.722, 3.117, 19.686], [-0.275, 0.729, 19.686], [-4.616, 3.117, 19.686], [-3.169, 0.729, 19.686], [-7.509, 3.117, 19.686], [-6.062, 0.729, 19.686], [-10.403, 3.117, 19.686], [-8.956, 0.729, 19.686], [-13.297, 3.117, 19.686], [-11.85, 0.729, 19.686], [-16.191, 3.117, 19.686], [-14.744, 0.729, 19.686], [-19.085, 3.117, 19.686], [-17.638, 0.729, 19.686], [-1.722, 4.708, 22.039], [-0.275, 2.321, 22.039], [-4.616, 4.708, 22.039], [-3.169, 2.321, 22.039], [-7.509, 4.708, 22.039], [-6.062, 2.321, 22.039], [-10.403, 4.708, 22.039], [-8.956, 2.321, 22.039], [-13.297, 4.708, 22.039], [-11.85, 2.321, 22.039], [-16.191, 4.708, 22.039], [-14.744, 2.321, 22.039], [-19.085, 4.708, 22.039], [-17.638, 2.321, 22.039]]}, "structure_relaxed_by_DFT": {"cell_angstrom": [[0.0, 4.775, 0.0], [-20.257, 0.0, 0.0], [0.0, 0.0, 27.539]], "elements": ["As", "As", "As", "As", "As", "As", "B", "B", "B", "B", "B", "B", "As", "As", "As", "As", "As", "As", "B", "B", "B", "B", "B", "B", "As", "As", "As", "As", "As", "As", "B", "B", "B", "B", "B", "B", "As", "As", "As", "As", "As", "As", "B", "B", "B", "B", "B", "B", "As", "As", "As", "As", "As", "As", "B", "B", "B", "B", "B", "B", "Ag", "Ag", "Ag", "Ag", "Ag", "Ag", "Ag", "Ag", "Ag", "Ag", "Ag", "Ag", "Ag", "Ag", "Ag", "Ag", "Ag", "Ag", "Ag", "Ag", "Ag", "Ag", "Ag", "Ag", "Ag", "Ag", "Ag", "Ag", "Ag", "Ag", "Ag", "Ag", "Ag", "Ag", "Ag", "Ag", "Ag", "Ag", "Ag", "Ag", "Ag", "Ag", "Ag", "Ag", "Ag", "Ag", "Ag", "Ag", "Ag", "Ag", "Ag", "Ag", "Ag", "Ag", "Ag", "Ag"], "positions_angstrom": [[-13.502, 4.579, 5.5], [-10.126, 4.579, 5.5], [-6.75, 4.579, 5.5], [-3.374, 4.579, 5.5], [-20.254, 4.579, 5.5], [-16.878, 4.579, 5.5], [-15.19, 3.619, 6.238], [-11.814, 3.619, 6.238], [-8.438, 3.619, 6.238], [-5.061, 3.619, 6.238], [-1.685, 3.619, 6.238], [-18.566, 3.619, 6.238], [-16.879, 1.242, 7.475], [-13.503, 1.242, 7.475], [-10.127, 1.242, 7.475], [-6.751, 1.242, 7.475], [-3.375, 1.242, 7.475], [-20.255, 1.242, 7.475], [-15.191, 2.405, 7.365], [-11.815, 2.405, 7.365], [-8.439, 2.405, 7.365], [-5.063, 2.405, 7.365], [-1.687, 2.405, 7.365], [-18.567, 2.405, 7.365], [-15.192, 3.581, 9.118], [-11.816, 3.581, 9.118], [-8.44, 3.581, 9.118], [-5.064, 3.581, 9.118], [-1.688, 3.581, 9.118], [-18.569, 3.581, 9.118], [-16.881, 0.0, 9.118], [-13.504, 0.0, 9.118], [-10.128, 0.0, 9.118], [-6.752, 0.0, 9.118], [-3.376, 0.0, 9.118], [0.0, 0.0, 9.118], [-16.876, 1.191, 10.828], [-13.502, 1.205, 10.834], [-10.132, 1.204, 10.835], [-6.758, 1.189, 10.828], [-3.379, 1.182, 10.829], [-20.253, 1.182, 10.829], [-15.194, 2.37, 10.787], [-11.817, 2.384, 10.801], [-8.44, 2.367, 10.786], [-5.065, 2.349, 10.783], [-1.688, 2.342, 10.785], [-18.568, 2.351, 10.783], [-15.183, 3.591, 12.469], [-11.819, 3.621, 12.488], [-8.452, 3.585, 12.467], [-5.077, 3.551, 12.458], [-1.688, 3.544, 12.455], [-18.556, 3.554, 12.459], [-16.888, 4.742, 12.48], [-13.517, 4.789, 12.509], [-10.117, 4.781, 12.504], [-6.748, 4.734, 12.476], [-3.378, 4.698, 12.455], [-20.257, 4.701, 12.457], [-1.726, 3.704, 15.041], [-0.272, 1.341, 14.266], [-4.61, 3.768, 15.027], [-3.174, 1.331, 14.274], [-7.493, 3.914, 14.978], [-6.081, 1.444, 14.195], [-10.394, 4.046, 14.959], [-8.995, 1.554, 14.188], [-13.308, 4.053, 14.963], [-11.854, 1.637, 14.274], [-16.212, 3.929, 14.971], [-14.704, 1.56, 14.185], [-19.099, 3.784, 15.022], [-17.617, 1.46, 14.186], [-1.725, 1.442, 16.924], [-0.271, 3.838, 17.362], [-4.623, 1.45, 16.892], [-3.177, 3.837, 17.362], [-7.512, 1.473, 16.834], [-6.08, 3.844, 17.354], [-10.403, 1.489, 16.882], [-8.961, 3.852, 17.338], [-13.305, 1.49, 16.891], [-11.852, 3.855, 17.331], [-16.197, 1.476, 16.826], [-14.748, 3.853, 17.336], [-19.086, 1.452, 16.884], [-17.627, 3.845, 17.352], [-1.724, 3.115, 19.611], [-0.277, 0.728, 19.611], [-4.618, 3.115, 19.611], [-3.171, 0.728, 19.611], [-7.512, 3.115, 19.611], [-6.065, 0.728, 19.611], [-10.406, 3.115, 19.611], [-8.959, 0.728, 19.611], [-13.299, 3.115, 19.611], [-11.852, 0.728, 19.611], [-16.193, 3.115, 19.611], [-14.746, 0.728, 19.611], [-19.087, 3.115, 19.611], [-17.64, 0.728, 19.611], [-1.724, 4.707, 21.964], [-0.277, 2.319, 21.964], [-4.618, 4.707, 21.964], [-3.171, 2.319, 21.964], [-7.512, 4.707, 21.964], [-6.065, 2.319, 21.964], [-10.406, 4.707, 21.964], [-8.959, 2.319, 21.964], [-13.299, 4.707, 21.964], [-11.852, 2.319, 21.964], [-16.193, 4.707, 21.964], [-14.746, 2.319, 21.964], [-19.087, 4.707, 21.964], [-17.64, 2.319, 21.964]]}, "run_times": ["search of a film's placings with PET-MAD (116 atoms): 73 s on 16 vCPUs (AMD EPYC).", "r²SCAN+rVV10 relaxation of a slab, 5 runs (56 to 116 atoms): 47 to 1,803 s each on 16 vCPUs (Intel Xeon).", "r²SCAN+rVV10 levels of a slab (116 atoms): 266 s on 16 vCPUs (Intel Xeon)."]}